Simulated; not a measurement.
{"formula": "Ga7BN8", "space_group": "Cm", "property": "point defect", "of": {"defect": "Be on B's site"}, "method": {"name": "DD-RSH-CAM supercell at one k-point, with the atoms relaxed from where r²SCAN left them after a search in PBEsol, and corrected for its size, with r²SCAN's changes of energy in a larger supercell of 128 atoms", "program": "VASP 6.6.1, with our DFT code for the band gap and the permittivities, and pydefect 0.10.1 for the correction", "known_error": "Four deep acceptors' levels were 0.4 to 1.2 eV deeper than measured; those tests had no larger supercell and no relaxation in the hybrid."}, "notes": ["Charges from +1 to −1 were calculated, in a supercell of 64 atoms whose images lie 9.6 Å apart. There, at one mean-value k-point, away from Γ, VASP relaxed twelve defect structures with PBEsol, and then, with r²SCAN, the best at each charge that the defect held. A relaxation stops, often at its first step in the second functional, once it is predicted to gain under 4 meV more in the first or 8 meV in the second, and that gain is counted. One that runs out of steps may have up to 50 meV left. The size correction (after Kumagai and Oba) uses a static permittivity of 10.2 to 10.7 by axis.", "Only the nearest neighbours are listed, so longer bonds may be left out.", "A shallow level's depth isn't the hybrid's own, since the model takes its mass and permittivity from the study in r²SCAN.", "The remaining notes are on the crystal's structure and ground state.", "The gap in r²SCAN is typically 20 to 30% too narrow, by our tests."], "caution": "Some of these results are doubtful; see the notes after them.", "values": {"host_band_gap_eV": 3.85, "stable_charges": [0, -1], "transition_levels": [{"charges": "0/-1", "above_valence_band_eV": 0.15, "below_conduction_band_eV": 3.7, "kind": "shallow acceptor"}]}, "structure": {"cell": {"a": 10.127, "b": 6.215, "c": 7.377, "beta": 133.1}, "sites": [["Ga", "2a", 0, 0, 0], ["Ga", "2a", 0.0972, 0, 0.6761], ["Ga", "2a", 0.5184, 0, 0.0025], ["Ga", "4b", 0.2661, 0.2506, 0.5136], ["Ga", "4b", 0.3446, 0.2446, 0.1737], ["B", "2a", 0.5934, 0, 0.6744], ["N", "2a", 0.3287, 0, 0.0038], ["N", "2a", 0.4301, 0, 0.6711], ["N", "2a", 0.792, 0, 0.9683], ["N", "2a", 0.9101, 0, 0.6752], ["N", "4b", 0.0777, 0.2775, 0.5267], ["N", "4b", 0.1548, 0.2452, 0.1754]], "relaxed_in": "r²SCAN", "starting_structure": "an ordered model of a disordered alloy, made by putting other elements into a structure from the Materials Project or the Crystallography Open Database and relaxing it with the learned potential PET-OMat"}, "ground_state": {"method": "r²SCAN", "program": "our DFT code", "energy_above_hull_meV_per_atom": 136, "magnetic_order": "none"}, "notes_on_the_results": {"notes": ["VASP then relaxed the perfect cell and three of the defect's structures in DD-RSH-CAM, on the same lattice. The perfect cell's atoms moved by up to 0.01 Å, which gained 0.01 eV, and the defect's structures were given the same moves beforehand. The valence-band top is the perfect cell's highest level, moved by r²SCAN's step from its k-point to the true top. The gap of 3.85 eV is DD-RSH-CAM's by our DFT code on r²SCAN's structure, plus the 0.03 eV by which relaxing widened it at the cell's k-point. DD-RSH-CAM's share of exact exchange falls from 100% at short range to 18% at long range, which is the inverse of the crystal's electronic permittivity, and is half way between at 0.3 Å.", "With r²SCAN, VASP also relaxed the states that are stable or nearly so in a larger supercell, of 128 atoms whose images lie 11.9 Å apart, and corrected them likewise. That changed their energies by +0.04 eV at −1. DD-RSH-CAM wasn't run in that cell, and its energies at those charges are given the same changes.", "As the Fermi level rises through the gap, the defect's charge goes from 0 to −1. (0/−1) is shallow: no deeper state of its hole was found, and a hydrogen-like model with a calculated band mass of 1.3 free-electron masses binds it by roughly 0.15 eV. No positive state was found to be stable in the gap (though +1 misses by only 0.12 eV).", "Counting from the valence-band top, the study from r²SCAN's energies, in HSE06's gap of 3.4 eV, has (0/−1) shallow, about 0.15 eV from the valence-band top by a hydrogen-like model.", "At a charge of −1, it has 4 N at 1.79 to 1.89 Å, where B had 4 N at 1.64 to 1.70 Å.", "At a charge of +1 it can rearrange, but the best such structure that was found misses being stable by 0.12 eV where it comes nearest: it has 4 N at 1.69 to 1.76 Å, where B had 4 N at 1.64 to 1.70 Å, and lies 0.3 Å off the site.", "In DD-RSH-CAM some of the charge is in a band at a charge of 0, so that state is left out.", "The defect's own relaxation in DD-RSH-CAM gained 0.03 eV at +1 and 0.01 eV at −1.", "These further numbers aren't settled. A state at a charge of 0 isn't counted, since some of the charge is in a band. If it is counted, then by DD-RSH-CAM's own states, at +1, 0 and −1, (0/−1) lies 0.52 eV above the valence-band top. The energy of so spread a hole depends on the cell. At its one k-point, the perfect crystal's highest filled level lies 0.12 eV below the valence-band top, and the hole gains up to 0.38 eV by exchange with itself."]}, "run_times": {"this_property": ["Our DFT code, r²SCAN DFPT permittivity and Born charges with their ground state (16 atoms, 100 k-points, further k-points of its own for the field's response): 20 s on 16 vCPUs (AMD EPYC).", "Our DFT code, RPA@r²SCAN dielectric matrix at one q-point with its ground state (16 atoms, 4 k-points, 707 empty bands, 150 eV screening cutoff): 18 s on 16 vCPUs (Intel Xeon).", "Our DFT code, DD-RSH-CAM single point (16 atoms, 63 k-points): 60 s on 16 vCPUs (AMD EPYC).", "Our DFT code, DD-RSH-CAM's screened stand-in single point with band energies (16 atoms, 63 k-points, bands at 2 k-points): 73 s on 16 vCPUs (AMD EPYC).", "Our DFT code, r²SCAN single point (16 atoms, 63 k-points): 9 s on 4 vCPUs (AMD EPYC 9R45).", "Our DFT code, HSE06 single point with band energies (16 atoms, 63 k-points, bands at 2 k-points): 90 s on 16 vCPUs (AMD EPYC).", "Our DFT code, r²SCAN single point with band energies (16 atoms, 108 k-points, bands at 4 k-points): 35 s on 4 vCPUs (Intel Xeon).", "Our DFT code, r²SCAN DFPT Γ-point phonons, permittivity and Born charges with their ground state (16 atoms, 100 k-points, further k-points of its own for the field's response): 64 s on 16 vCPUs (AMD EPYC).", "pydefect, finite-size charge corrections, 14 runs: 2 to 4 s each on 4 vCPUs, summing to 45 s.", "Its runs, timed or not, include those on the perfect crystal, and the semilocal search for the defect's structures."]}}